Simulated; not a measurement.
{"formula": "C4H10N8O6", "space_group": "P-1", "property": "electric field gradients and quadrupole couplings", "method": {"name": "r²SCAN+rVV10", "program": "dft", "known_error": "In our tests on 74 crystals, 83 quadrupole couplings of various elements lay typically 10% from the measured ones, and within 25% four times in five, though small ones can be far off."}, "notes": ["The gradients are for atoms at rest. Vzz is the tensor's principal value of largest size. A coupling is the size of eQVzz/h, for the isotope's tabulated quadrupole moment Q (Stone, IAEA, INDC(NDS)-0833, 2021). A site's number counts its element's sites in the structure's order.", "Our tests had no ²H, and no ¹⁴N in a molecule. Where water or a CH₃, NH₃ or NH₄ group turns, a measured coupling is an average, and can be far smaller.", "The remaining notes are on the crystal's structure and ground state.", "In a crystal of molecules, the gap in r²SCAN+rVV10 was typically 35 to 45% narrower than by G₀W₀ in our tests."], "caution": "Some of these results are doubtful; see the notes after them.", "values": {"sites": {"C1": {"Vzz_1e21_V_per_m2": 2.75, "asymmetry": 0.05}, "C2": {"Vzz_1e21_V_per_m2": -1.24, "asymmetry": 0.39}, "C3": {"Vzz_1e21_V_per_m2": -4.05, "asymmetry": 0.6}, "C4": {"Vzz_1e21_V_per_m2": 1.52, "asymmetry": 0.69}, "H1": {"Vzz_1e21_V_per_m2": 3.59, "asymmetry": 0.16, "isotope": "2H", "quadrupole_coupling_size_MHz": 0.248, "highest_NQR_line_MHz": 0.196}, "H2": {"Vzz_1e21_V_per_m2": 3.35, "asymmetry": 0.19, "isotope": "2H", "quadrupole_coupling_size_MHz": 0.231, "highest_NQR_line_MHz": 0.184}, "H3": {"Vzz_1e21_V_per_m2": 2.49, "asymmetry": 0.2, "isotope": "2H", "quadrupole_coupling_size_MHz": 0.172, "highest_NQR_line_MHz": 0.138}, "H4": {"Vzz_1e21_V_per_m2": 3.02, "asymmetry": 0.22, "isotope": "2H", "quadrupole_coupling_size_MHz": 0.209, "highest_NQR_line_MHz": 0.168}, "H5": {"Vzz_1e21_V_per_m2": 3.5, "asymmetry": 0.2, "isotope": "2H", "quadrupole_coupling_size_MHz": 0.242, "highest_NQR_line_MHz": 0.194}, "H6": {"Vzz_1e21_V_per_m2": 3.38, "asymmetry": 0.18, "isotope": "2H", "quadrupole_coupling_size_MHz": 0.234, "highest_NQR_line_MHz": 0.186}, "H7": {"Vzz_1e21_V_per_m2": 3.27, "asymmetry": 0.21, "isotope": "2H", "quadrupole_coupling_size_MHz": 0.226, "highest_NQR_line_MHz": 0.181}, "H8": {"Vzz_1e21_V_per_m2": 2.99, "asymmetry": 0.11, "isotope": "2H", "quadrupole_coupling_size_MHz": 0.207, "highest_NQR_line_MHz": 0.161}, "H9": {"Vzz_1e21_V_per_m2": 3.09, "asymmetry": 0.13, "isotope": "2H", "quadrupole_coupling_size_MHz": 0.213, "highest_NQR_line_MHz": 0.167}, "H10": {"Vzz_1e21_V_per_m2": 3.5, "asymmetry": 0.11, "isotope": "2H", "quadrupole_coupling_size_MHz": 0.242, "highest_NQR_line_MHz": 0.188}, "O1": {"Vzz_1e21_V_per_m2": 20.7, "asymmetry": 0.99, "isotope": "17O", "quadrupole_coupling_size_MHz": 12.8, "highest_NQR_line_MHz": 3.4}, "O2": {"Vzz_1e21_V_per_m2": 12.7, "asymmetry": 0.81, "isotope": "17O", "quadrupole_coupling_size_MHz": 7.87, "highest_NQR_line_MHz": 2.15}, "O3": {"Vzz_1e21_V_per_m2": 20.6, "asymmetry": 0.99, "isotope": "17O", "quadrupole_coupling_size_MHz": 12.8, "highest_NQR_line_MHz": 3.38}, "O4": {"Vzz_1e21_V_per_m2": 20.7, "asymmetry": 1.0, "isotope": "17O", "quadrupole_coupling_size_MHz": 12.8, "highest_NQR_line_MHz": 3.39}, "O5": {"Vzz_1e21_V_per_m2": -12.3, "asymmetry": 0.83, "isotope": "17O", "quadrupole_coupling_size_MHz": 7.63, "highest_NQR_line_MHz": 2.07}, "O6": {"Vzz_1e21_V_per_m2": 21.2, "asymmetry": 0.87, "isotope": "17O", "quadrupole_coupling_size_MHz": 13.1, "highest_NQR_line_MHz": 3.55}, "N1": {"Vzz_1e21_V_per_m2": -8.29, "asymmetry": 0.36, "Vzz_axis": "at 88° to the line to its nearest atom, an H", "isotope": "14N", "quadrupole_coupling_size_MHz": 4.1, "highest_NQR_line_MHz": 3.44}, "N2": {"Vzz_1e21_V_per_m2": -7.14, "asymmetry": 0.88, "Vzz_axis": "at 88° to the line to its nearest atom, an H", "isotope": "14N", "quadrupole_coupling_size_MHz": 3.53, "highest_NQR_line_MHz": 3.42}, "N3": {"Vzz_1e21_V_per_m2": 1.72, "asymmetry": 0.09, "Vzz_axis": "at 28° to its shortest bond (to O)", "isotope": "14N", "quadrupole_coupling_size_MHz": 0.852, "highest_NQR_line_MHz": 0.658}, "N4": {"Vzz_1e21_V_per_m2": 8.34, "asymmetry": 0.79, "Vzz_axis": "at 53° to its shortest bond (to C)", "isotope": "14N", "quadrupole_coupling_size_MHz": 4.12, "highest_NQR_line_MHz": 3.91}, "N5": {"Vzz_1e21_V_per_m2": -8.12, "asymmetry": 0.37, "Vzz_axis": "at 87° to the line to its nearest atom, an H", "isotope": "14N", "quadrupole_coupling_size_MHz": 4.02, "highest_NQR_line_MHz": 3.39}, "N6": {"Vzz_1e21_V_per_m2": -5.71, "asymmetry": 0.67, "Vzz_axis": "at 89° to the line to its nearest atom, an H", "isotope": "14N", "quadrupole_coupling_size_MHz": 2.82, "highest_NQR_line_MHz": 2.59}, "N7": {"Vzz_1e21_V_per_m2": -8.35, "asymmetry": 0.36, "Vzz_axis": "at 87° to the line to its nearest atom, an H", "isotope": "14N", "quadrupole_coupling_size_MHz": 4.13, "highest_NQR_line_MHz": 3.46}, "N8": {"Vzz_1e21_V_per_m2": 1.75, "asymmetry": 0.06, "Vzz_axis": "at 31° to its shortest bond (to O)", "isotope": "14N", "quadrupole_coupling_size_MHz": 0.864, "highest_NQR_line_MHz": 0.66}}}, "structure": {"cell": {"a": 4.874, "b": 7.308, "c": 14.009, "alpha": 76.83, "beta": 81.82, "gamma": 82.66}, "sites": [["C", "2i", 0.064, 0.2558, 0.1367], ["C", "2i", 0.0805, 0.7417, 0.3401], ["C", "2i", 0.1068, 0.7337, 0.2365], ["C", "2i", 0.1686, 0.687, 0.4964], ["H", "2i", 0.1157, 0.6498, 0.7415], ["H", "2i", 0.1311, 0.6824, 0.9877], ["H", "2i", 0.2049, 0.1445, 0.4659], ["H", "2i", 0.2063, 0.2177, 0.2718], ["H", "2i", 0.2929, 0.1443, 0.0275], ["H", "2i", 0.2901, 0.5708, 0.8941], ["H", "2i", 0.4356, 0.0874, 0.1391], ["H", "2i", 0.4406, 0.5631, 0.3922], ["H", "2i", 0.4136, 0.9892, 0.6389], ["H", "2i", 0.4443, 0.785, 0.622], ["O", "2i", 0.0978, 0.1887, 0.9084], ["O", "2i", 0.2736, 0.6272, 0.5753], ["O", "2i", 0.2915, 0.0741, 0.7831], ["O", "2i", 0.3747, 0.631, 0.1049], ["O", "2i", 0.4465, 0.1193, 0.3674], ["O", "2i", 0.4937, 0.46, 0.7494], ["N", "2i", 0.0549, 0.2806, 0.2283], ["N", "2i", 0.0666, 0.197, 0.5187], ["N", "2i", 0.1002, 0.1731, 0.822], ["N", "2i", 0.1245, 0.1631, 0.6139], ["N", "2i", 0.1395, 0.665, 0.9176], ["N", "2i", 0.2636, 0.6493, 0.4054], ["N", "2i", 0.2762, 0.1487, 0.0996], ["N", "2i", 0.3353, 0.6323, 0.1943]], "relaxed_in": "r²SCAN+rVV10", "starting_structure": "a measured one from the Crystallography Open Database"}, "ground_state": {"method": "r²SCAN+rVV10", "program": "dft", "energy_above_hull_meV_per_atom": 311, "magnetic_order": "none"}, "notes_on_the_results": {"notes": ["By Löwdin's projections, N1's p orbital along the axis of Vzz holds 1.69 electrons, and the two across it 1.29 each on average; N4's p orbital along the axis of Vzz holds 0.98 electrons, and the two across it 1.40 each on average; N7's p orbital along the axis of Vzz holds 1.69 electrons, and the two across it 1.29 each on average. These counts move charge from anions to cations, so they compare only between sites with like neighbours, and to about 0.03 electron. In our tests such counts followed large changes of a gradient, but not always those of about 10%.", "Where the asymmetry is near 1, Vzz's sign and axis say little.", "The remaining notes are on the crystal's structure and ground state.", "Its volume ends 5% smaller than in the measured structure from which it began. The calculation leaves out thermal and zero-point expansion."]}, "run_times": {"this_property": ["r²SCAN+rVV10 single point with electric field gradients (56 atoms, 96 k-points): 25 s on 16 vCPUs (AMD EPYC).", "r²SCAN+rVV10 single point (56 atoms, 96 k-points): 35 s on 16 vCPUs (AMD EPYC).", "Together these used 16 vCPU-minutes."]}}